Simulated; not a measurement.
{"fragment": "Cl", "formula": "Cl", "covered_by": "Cl*, 6 in the cell, or 5.9 a nm²", "face": "Ru(0001)", "about": "Part of a network of reactions for the thermal atomic layer deposition of Ru on itself. The slab was cut from the crystal at rev-vdW-DF2's lattice (a = 2.711, c = 4.276 Å), and is 6.4 Å thick, with its lowest 50% of atoms held. In rev-vdW-DF2's tests of this slab with Cl, CO and an adatom, a finer k-mesh than the energies' moved an energy of adsorption by up to 0.01 eV (0.5%), a wider cell (where the site was the same) by 0.01 eV (0.6%), and more held layers by 0.07 eV (3.3%), where the percentages are of those energies' mean size.", "method": "Plane-wave PAW DFT in our DFT code. rev-vdW-DF2 made the structures and vibrations, from starts that learned potentials proposed, and r²SCAN+rVV10, optB88-vdW and RPBE are single points on those structures. optB88-vdW is close kin to rev-vdW-DF2, so their agreement shows little. RPBE has no dispersion, so it binds large fragments too weakly, to the slab and to each other. A star marks what is adsorbed. Energies are electronic, with no zero-point energy unless they say so. PET-MAD ran with D3 dispersion. The slab is Ru64, with its lowest 32 atoms held, in a cell of 1.02 nm² by 22.5 Å, with a dipole correction. Its k-mesh is 2×2 shifted for structures and 3×3 shifted for energies, which are extrapolated from a Gaussian smearing of 0.2 eV. Each energy had a search for lower electronic states. rev-vdW-DF2's also tested for a magnet, and the other methods have spin only where it found one. In a bond or a structure the slab's atoms are marked (s) and the layer's (l), and z is from the slab's highest atom under the layer alone. Atoms count as bonded within 1.22 times the sum of their covalent radii plus 0.1 Å, and hollows of different stacking aren't told apart. Wavenumbers are with the slab held still, so by the reduced mass the stretch of a bond to one of its atoms is too low, by up to about half where that atom is much the lighter. The layer is held still too, so the stretch of a heavy atom's bond to one of its light atoms can be several times too low. The layer's copies are spectators, and whatever the equation names is added to them. Every structure has that same count, which stay whole on the slab but are arranged anew, and its energy is taken against the layer alone, as its own search arranged it, which needn't be the lowest way. What is added can squeeze the spectators into the rest of a small cell, which can cost more than on a wide face at this coverage. Only a metal atom that is added, bare or in a complex, may bond to spectators, and not if one of its ligands is their like. Any other bond to one counts as another species, and so as another step. Whether such a layer would form, or last at a process's temperature, isn't tested here.", "the_layer_alone_in_rev-vdW-DF2": {"copies_by_their_bonds": {"Cl to 3 Ru": 4, "Cl to 2 Ru": 2}}, "known_errors": ["Against 9 binding energies of H, O and small molecules on Ru, Rh and Ir, derived from measurements, the mean absolute error was 0.33 eV (29% of the mean size) in rev-vdW-DF2, 0.49 (43%) in r²SCAN+rVV10, 0.33 (29%) in optB88-vdW and 0.29 (25%) in RPBE. In rev-vdW-DF2, all of them were too strong. RPBE's error is mostly that of NH₃ and two alkanes, which it binds too weakly or not at all. In rev-vdW-DF2, 7 differences between them of over 0.2 eV (0.61 on average) were 25% off, and 100% had the right sign. So rev-vdW-DF2 missed our pass mark (0.2 eV and 25%, with differences under 50% off and 85% right in sign). Trends between faces are barely tested. No measured case had a halogen, a precursor or a large ligand, or was on Mo or a compound.", "That check is of clean faces. Among spectators only two values were checked, water's binding among O on Ru and CO's barrier to burning among O on Rh (with 0.44 of a layer, against the measured 0.5), and the mean absolute error was 0.18 eV (20% of the mean size) in rev-vdW-DF2, 0.33 (37%) in r²SCAN+rVV10, 0.18 (21%) in optB88-vdW and 0.27 (30%) in RPBE. These are too few for a pass.", "A lower arrangement may exist. A fragment that is no step's reactant has seldom had such a start.", "Of 161 random states and tops on covered faces, a search twice as long from another seed found one lower by over 0.1 eV for 29 (18%), by 1.12 eV at most, and only a higher one for 25. It found one for 1 of the 2 that had none.", "In 14 random cases with no spin in the narrower cells, VASP's r²SCAN+rVV10 gave the saddles' heights over their two ends within 0.008 eV of this program's on average (1.0% of their mean size), and 0.04 eV at worst."], "search": "The learned potential PET-MAD relaxed 72 starts, and then 32 changes to the lowest. Another learned potential relaxed the lowest again. DFT relaxed 7 of the proposed structures.", "reaction": "Cl(g) → Cl*", "its_energy_eV": {"covered": {"rev-vdW-DF2": -3.38, "r²SCAN+rVV10": -3.44, "optB88-vdW": -3.39, "RPBE": -2.76, "range": "0.68 eV, 21% of their mean size (0.06 eV without RPBE)", "signs": "agree"}, "clean": {"rev-vdW-DF2": -4.03, "r²SCAN+rVV10": -4.2, "optB88-vdW": -3.94, "RPBE": -3.39}}, "rise_from_the_clean_face_eV": {"rev-vdW-DF2": 0.65, "r²SCAN+rVV10": 0.76, "optB88-vdW": 0.54, "RPBE": 0.63, "range": "0.22 eV, 34% of their mean size (0.22 eV without RPBE)", "signs": "agree"}, "in_rev-vdW-DF2": {"bonded": "Cl to 2 Ru", "bonded_on_the_clean_face": "Cl to 3 Ru", "bonds_to_the_slab_Å": {"Cl1–Ru(s)": [2.41, 2.46]}, "bader_charge_e": -0.43, "work_function_eV": {"the_layer_alone": 5.26, "with_it": 5.51}, "wavenumbers_cm-1": "71 143 260", "to_the_nearest_spectators_Å": ["Cl1–Cl(l) 3.63", "Cl1–Cl(l) 3.67", "Cl1–Cl(l) 3.77"], "structure_Å": "Cl1 0.00 0.00 2.02; Ru(s) -1.28 0.22 -0.01; Ru(s) 1.37 0.22 -0.01; Cl(l) 1.87 -3.12 2.01; Cl(l) -1.74 -3.23 2.02; Cl(l) 3.45 1.51 2.05"}, "run_times": ["a search for a fragment's layers with the learned potential PET-MAD (77 atoms): 969 s on 16 vCPUs (AMD EPYC).", "anneals by molecular dynamics, and relaxations with a learned potential, and not DFT, 2 runs (70 to 71 atoms): 92 to 131 s each on one shared H100.", "relaxations with a learned potential, and not DFT, 3 runs (70 to 71 atoms): 1 s each on one shared H100.", "rev-vdW-DF2 relaxation of a slab in our DFT code, 15 runs (70 to 71 atoms): 33 to 234 s each on 16 vCPUs (AMD EPYC, Intel Xeon).", "rev-vdW-DF2 single point on a slab in our DFT code, with a search for lower electronic states, 5 runs (70 to 71 atoms): 41 to 290 s each on 16 vCPUs (AMD EPYC, Intel Xeon).", "a search for a fragment's poses with the learned potential PET-MAD (65 atoms): 48 s on 16 vCPUs (AMD EPYC).", "a search for a fragment's poses among spectators with the learned potential PET-MAD (71 atoms): 219 s on 16 vCPUs (Intel Xeon).", "r²SCAN+rVV10 single point on a slab in our DFT code, with a search for lower electronic states, 2 runs (70 to 71 atoms): 115 to 159 s each on 16 vCPUs (AMD EPYC, Intel Xeon).", "optB88-vdW single point on a slab in our DFT code, with a search for lower electronic states, 2 runs (70 to 71 atoms): 43 to 90 s each on 16 vCPUs (AMD EPYC, Intel Xeon).", "RPBE single point on a slab in our DFT code, with a search for lower electronic states, 2 runs (70 to 71 atoms): 26 to 34 s each on 16 vCPUs (AMD EPYC).", "rev-vdW-DF2 force constants of an adsorbate by finite differences in our DFT code (71 atoms): 173 s on 16 vCPUs (Intel Xeon)."]}